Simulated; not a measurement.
{"formula": "La2Zn5In3", "space_group": "Ibam", "property": "electric field gradients and quadrupole couplings", "method": {"name": "r²SCAN", "program": "dft", "known_error": "In our tests on 74 crystals, 83 quadrupole couplings of various elements lay typically 10% from the measured ones, and within 25% four times in five, though small ones can be far off."}, "notes": ["The gradients are for atoms at rest. Vzz is the tensor's principal value of largest size. A coupling is the size of eQVzz/h, for the isotope's tabulated quadrupole moment Q (Stone, IAEA, INDC(NDS)-0833, 2021). A site's number counts its element's sites in the structure's order.", "Spin–orbit coupling is left out, which can move the gradients at and beside In. In our tests it moved some heavy elements' by next to nothing, and Bi's in Bi₂Se₃ by over half."], "caution": "Some of these results are doubtful; see the notes after them.", "structure": {"cell": {"a": 10.961, "b": 12.674, "c": 6.332}, "sites": [["La", "8j", 0.2413, 0.1246, 0], ["Zn", "4a", 0, 0, 0.25], ["Zn", "8g", 0, 0.2656, 0.25], ["Zn", "8j", 0.1358, 0.368, 0], ["In", "4b", 0.5, 0, 0.25], ["In", "8j", 0.1266, 0.8685, 0]], "relaxed_in": "r²SCAN", "starting_structure": "a calculated one from the Alexandria database"}, "values": {"sites": {"La": {"Vzz_1e21_V_per_m2": 5.59, "asymmetry": 0.07, "isotope": "139La", "quadrupole_coupling_size_MHz": 27.8, "highest_NQR_line_MHz": 5.96}, "Zn1": {"Vzz_1e21_V_per_m2": -3.24, "asymmetry": 0.1, "isotope": "67Zn", "quadrupole_coupling_size_MHz": 9.55, "highest_NQR_line_MHz": 2.86}, "Zn2": {"Vzz_1e21_V_per_m2": -3.53, "asymmetry": 0.16, "isotope": "67Zn", "quadrupole_coupling_size_MHz": 10.4, "highest_NQR_line_MHz": 3.11}, "Zn3": {"Vzz_1e21_V_per_m2": 0.83, "asymmetry": 0.03, "isotope": "67Zn", "quadrupole_coupling_size_MHz": 2.45, "highest_NQR_line_MHz": 0.735}, "In1": {"Vzz_1e21_V_per_m2": -9.38, "asymmetry": 0.52, "Vzz_axis": "along a", "isotope": "115In", "quadrupole_coupling_size_MHz": 175, "highest_NQR_line_MHz": 28.5}, "In2": {"Vzz_1e21_V_per_m2": 2.36, "asymmetry": 0.24, "Vzz_axis": "at 15° to its shortest bond (to Zn)", "isotope": "115In", "quadrupole_coupling_size_MHz": 44.0, "highest_NQR_line_MHz": 7.31}}}, "ground_state": {"method": "r²SCAN", "program": "dft", "energy_above_hull_meV_per_atom": 20, "magnetic_order": "none"}, "notes_on_the_results": {"notes": ["By Löwdin's projections, In1's p orbital along the axis of Vzz holds 1.07 electrons, and the two across it 0.93 each on average; In2's p orbital along the axis of Vzz holds 1.03 electrons, and the two across it 1.03 each on average. These counts move charge from anions to cations, so they compare only between sites with like neighbours, and to about 0.03 electron. In our tests an imbalance of under 0.2 electron followed the gradient poorly.", "At La, Zn1, Zn2 and Zn3, a coarser mesh of k-points may change the gradient by up to a quarter, or by 0.04 × 10²¹ V/m² where it is small."]}, "run_times": {"this_property": ["r²SCAN single point with electric field gradients, 2 runs (20 atoms): 16 s (256 k-points) and 25 s (500 k-points) on 16 vCPUs (AMD EPYC).", "r²SCAN single point (20 atoms, 256 k-points): 24 s on 16 vCPUs (AMD EPYC).", "Together these used 17 vCPU-minutes."]}}